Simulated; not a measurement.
{"material": "amorphous Si₀.₆Mg₀.₄O₁.₁₆N₀.₂₉ on monolayer MoS₂", "family": "amorphous insulators on monolayer channels", "design": {"channel": "MoS2", "host": "Si", "guest": "Mg", "share": 0.4, "nitrogen": 0.2}, "what": "one cell of amorphous Si₀.₆Mg₀.₄O₁.₁₆N₀.₂₉", "formula": "Mg20N14O59Si30", "method": "Quenched from the melt with the learned potential PET-MAD, which also gave the vibrations, and relaxed with its cell in r²SCAN (our DFT code). The gap with vibrations is from one snapshot, so its difference from the gap at rest is noisy. A gap is at Γ. It passes over one filled level for every 20 anions, and up to as many empty ones that are spread over fewer than ten atoms. The optical permittivity is from r²SCAN in VASP.", "check_against_measurements": {"summary": "This method failed its check, against 20 barriers for holes by photoemission on MoS₂ and WS₂ of one or more layers. A change of insulator was 1.31 eV off (root mean square), where 0.5 was allowed and predicting no change gives 1.28. The values were 1.0 eV off, and the worst, one each of TiO₂ and ZnO, 2.5 eV. Three changes of channel on silica were 0.95 eV off, against 0.57. Six conduction edges by internal photoemission were from 0.4 eV too low to 1.4 eV too high. These figures are from before hydrogen was tethered to the anions in the melt. The channel's gap, which the barrier for electrons subtracts, is unchecked, as are the density, the permittivity and the bonds.", "properties": {}}, "caveats": ["By our own rule, a cell is partly crystallised if its cations' strongest Bragg peak is over half a perfect crystal's. Glassy ones have 0.15 to 0.4 of it, and some lie between.", "The hybrid's gaps of these glasses can miss those of real films by about 2 eV either way. Silica's is 9.9 eV against a measured 8.9 (Afanas'ev and Stesmans, 2000)."], "quench_ps": 13.8, "partly_crystallised": false, "density_g_cm3": 2.603, "optical_permittivity_zz": 2.647, "gap_ev": {"r2scan": 3.694, "hse06": 4.594, "dielectric_dependent_pbe0": 6.456, "dielectric_dependent_pbe0_with_vibrations": 6.178}, "cations": {"Mg": {"anions_around": 4.5, "median_bond_angstrom": 2.071}, "Si": {"anions_around": 4.0, "median_bond_angstrom": 1.651}}, "largest_force_left_ev_angstrom": 0.042, "structure_from_learned_potential": {"lattice_angstrom": [[11.663, 0.0, 0.0], [0.0, 11.663, 0.0], [0.0, 0.0, 11.663]], "sites_fractional": [["O", 0.1247, 0.8729, 0.6879], ["Si", 0.3245, 0.1022, 0.4946], ["O", 0.0109, 0.6157, 0.6368], ["Si", 0.5525, 0.1336, 0.921], ["Si", 0.4345, 0.7614, 0.7502], ["Si", 0.0331, 0.6314, 0.3259], ["Mg", 0.2803, 0.2212, 0.2417], ["O", 0.5861, 0.5154, 0.4044], ["N", 0.6833, 0.3518, 0.0742], ["O", 0.7672, 0.5709, 0.7325], ["Si", 0.7153, 0.4587, 0.9718], ["Si", 0.7641, 0.0405, 0.0419], ["Si", 0.3615, 0.7304, 0.5073], ["Si", 0.17, 0.4029, 0.0234], ["O", 0.0993, 0.2822, 0.9959], ["O", 0.7961, 0.7586, 0.5786], ["Mg", 0.8913, 0.4166, 0.4608], ["O", 0.8281, 0.9834, 0.9282], ["Mg", 0.2291, 0.5447, 0.4614], ["O", 0.2644, 0.9227, 0.9479], ["O", 0.2341, 0.6975, 0.5524], ["Mg", 0.3055, 0.7192, 0.2558], ["Mg", 0.1975, 0.2885, 0.8214], ["Si", 0.8332, 0.7037, 0.4585], ["Mg", 0.8826, 0.519, 0.1685], ["Si", 0.5278, 0.3152, 0.0988], ["Mg", 0.8811, 0.6882, 0.7076], ["Si", 0.0052, 0.7856, 0.1227], ["O", 0.696, 0.3519, 0.6952], ["O", 0.7232, 0.723, 0.364], ["O", 0.6353, 0.1661, 0.8156], ["O", 0.3632, 0.4692, 0.3046], ["Mg", 0.0592, 0.3639, 0.243], ["O", 0.9362, 0.8138, 0.8081], ["O", 0.664, 0.1521, 0.5964], ["N", 0.9705, 0.7225, 0.4216], ["O", 0.7757, 0.9659, 0.1563], ["Mg", 0.8961, 0.9803, 0.2792], ["O", 0.5683, 0.7896, 0.7695], ["O", 0.4882, 0.6494, 0.2559], ["N", 0.3752, 0.8208, 0.401], ["O", 0.7605, 0.9269, 0.7216], ["Si", 0.3846, 0.9287, 0.3058], ["Si", 0.1578, 0.5358, 0.872], ["Si", 0.9605, 0.2496, 0.6713], ["Si", 0.7977, 0.4365, 0.7402], ["O", 0.8066, 0.4032, 0.8775], ["Si", 0.7723, 0.7106, 0.0237], ["O", 0.6128, 0.9527, 0.5264], ["O", 0.3046, 0.6137, 0.1146], ["O", 0.0569, 0.0592, 0.9684], ["O", 0.2527, 0.0552, 0.7566], ["O", 0.2968, 0.8807, 0.2043], ["O", 0.7927, 0.2956, 0.426], ["Si", 0.3122, 0.0354, 0.8825], ["O", 0.5992, 0.1428, 0.391], ["Si", 0.7631, 0.1742, 0.3728], ["Mg", 0.64, 0.6496, 0.82], ["Si", 0.1452, 0.1508, 0.0173], ["O", 0.0756, 0.5032, 0.986], ["O", 0.1851, 0.1171, 0.1439], ["O", 0.4499, 0.0494, 0.8809], ["N", 0.5157, 0.969, 0.2509], ["O", 0.6305, 0.062, 0.0122], ["O", 0.0191, 0.8972, 0.203], ["Mg", 0.2774, 0.732, 0.9809], ["O", 0.0515, 0.2293, 0.7735], ["O", 0.2563, 0.9906, 0.5449], ["O", 0.3977, 0.6763, 0.8549], ["N", 0.9195, 0.3986, 0.6577], ["O", 0.2524, 0.2185, 0.5296], ["O", 0.1363, 0.267, 0.3506], ["Si", 0.3344, 0.4814, 0.1634], ["O", 0.5024, 0.2512, 0.9729], ["N", 0.2648, 0.4378, 0.9131], ["O", 0.1187, 0.4634, 0.7582], ["Si", 0.1335, 0.2839, 0.4879], ["Mg", 0.5786, 0.5841, 0.1229], ["O", 0.9819, 0.4971, 0.3219], ["O", 0.9087, 0.35, 0.1551], ["Mg", 0.0838, 0.7557, 0.5654], ["O", 0.3901, 0.5963, 0.462], ["O", 0.7525, 0.1933, 0.2328], ["N", 0.8284, 0.0548, 0.4144], ["O", 0.3472, 0.8684, 0.7314], ["Si", 0.4638, 0.5554, 0.3526], ["Mg", 0.0961, 0.8266, 0.8569], ["Mg", 0.6446, 0.8622, 0.2173], ["O", 0.7465, 0.7644, 0.8942], ["Si", 0.8169, 0.8781, 0.836], ["Mg", 0.4313, 0.5072, 0.9293], ["Mg", 0.9356, 0.1354, 0.8783], ["Mg", 0.8027, 0.029, 0.5854], ["N", 0.358, 0.0796, 0.3524], ["O", 0.9924, 0.6629, 0.1925], ["N", 0.6026, 0.5357, 0.9353], ["Si", 0.6995, 0.5788, 0.3558], ["Mg", 0.173, 0.9445, 0.1139], ["O", 0.7991, 0.5601, 0.4566], ["N", 0.2169, 0.3912, 0.1574], ["Si", 0.498, 0.1104, 0.2825], ["N", 0.8491, 0.1671, 0.7147], ["N", 0.4587, 0.4443, 0.0988], ["O", 0.1708, 0.6327, 0.33], ["O", 0.7265, 0.5379, 0.2302], ["O", 0.6653, 0.736, 0.1051], ["Mg", 0.6462, 0.835, 0.6298], ["Si", 0.2423, 0.9425, 0.6745], ["O", 0.1686, 0.6704, 0.8576], ["O", 0.1138, 0.7943, 0.0375], ["O", 0.2623, 0.159, 0.9357], ["Si", 0.7961, 0.2728, 0.1278], ["O", 0.4461, 0.1136, 0.5629], ["O", 0.807, 0.5714, 0.0219], ["Si", 0.5733, 0.0809, 0.5197], ["Si", 0.7111, 0.2138, 0.7112], ["Si", 0.045, 0.4814, 0.6411], ["O", 0.8332, 0.1663, 0.0348], ["N", 0.1195, 0.426, 0.5281], ["O", 0.452, 0.7239, 0.6147], ["O", 0.0217, 0.2205, 0.5476], ["O", 0.8863, 0.7814, 0.0531], ["N", 0.4763, 0.2264, 0.2023]]}, "structure_after_r2scan": {"lattice_angstrom": [[11.664, 0.018, 0.139], [0.018, 11.275, 0.238], [0.139, 0.238, 11.98]], "sites_fractional": [["O", 0.1271, 0.8764, 0.6851], ["Si", 0.3331, 0.1177, 0.5001], ["O", 0.0054, 0.6251, 0.6343], ["Si", 0.5553, 0.1338, 0.9246], ["Si", 0.4297, 0.7518, 0.7476], ["Si", 0.0287, 0.6335, 0.3165], ["Mg", 0.2837, 0.2161, 0.2422], ["O", 0.5819, 0.5063, 0.4021], ["N", 0.6855, 0.3491, 0.0785], ["O", 0.7675, 0.5754, 0.7335], ["Si", 0.7185, 0.4565, 0.9725], ["Si", 0.7627, 0.0335, 0.0435], ["Si", 0.3491, 0.7142, 0.5117], ["Si", 0.1702, 0.4079, 0.0182], ["O", 0.0977, 0.2854, 0.9956], ["O", 0.796, 0.7659, 0.5651], ["Mg", 0.9006, 0.416, 0.4621], ["O", 0.8246, 0.9863, 0.9253], ["Mg", 0.2213, 0.5365, 0.4436], ["O", 0.2788, 0.9209, 0.962], ["O", 0.2162, 0.6808, 0.5373], ["Mg", 0.3073, 0.7223, 0.2565], ["Mg", 0.2013, 0.2898, 0.8216], ["Si", 0.8295, 0.7064, 0.4498], ["Mg", 0.8787, 0.5175, 0.1702], ["Si", 0.5311, 0.3149, 0.1002], ["Mg", 0.8751, 0.6995, 0.6979], ["Si", 0.0008, 0.7872, 0.1108], ["O", 0.7007, 0.3523, 0.6949], ["O", 0.7181, 0.7243, 0.3588], ["O", 0.6393, 0.1658, 0.8198], ["O", 0.3572, 0.4678, 0.3001], ["Mg", 0.0576, 0.3585, 0.2403], ["O", 0.9309, 0.8154, 0.8046], ["O", 0.6724, 0.1449, 0.6023], ["N", 0.9662, 0.7269, 0.4088], ["O", 0.7738, 0.9559, 0.1572], ["Mg", 0.8909, 0.967, 0.2799], ["O", 0.5656, 0.7777, 0.7417], ["O", 0.4876, 0.651, 0.2572], ["N", 0.3715, 0.8131, 0.4101], ["O", 0.7615, 0.9289, 0.7171], ["Si", 0.3862, 0.9294, 0.3202], ["Si", 0.1657, 0.5397, 0.8598], ["Si", 0.9663, 0.2496, 0.6799], ["Si", 0.7997, 0.4368, 0.7433], ["O", 0.8061, 0.3981, 0.8776], ["Si", 0.7686, 0.7111, 0.0195], ["O", 0.5746, 0.9532, 0.5308], ["O", 0.307, 0.6234, 0.1151], ["O", 0.0604, 0.0567, 0.9748], ["O", 0.2518, 0.0564, 0.7679], ["O", 0.2971, 0.8925, 0.2205], ["O", 0.8023, 0.2921, 0.4246], ["Si", 0.3165, 0.0362, 0.8882], ["O", 0.6076, 0.1482, 0.3963], ["Si", 0.7674, 0.1689, 0.3752], ["Mg", 0.6387, 0.6497, 0.8185], ["Si", 0.1466, 0.1515, 0.0207], ["O", 0.0787, 0.5113, 0.9718], ["O", 0.1853, 0.1189, 0.1453], ["O", 0.4535, 0.0542, 0.8784], ["N", 0.5197, 0.9662, 0.2651], ["O", 0.6292, 0.056, 0.0153], ["O", 0.0157, 0.8963, 0.1917], ["Mg", 0.2792, 0.7352, 0.9763], ["O", 0.0558, 0.2284, 0.7788], ["O", 0.2703, 0.0017, 0.5574], ["O", 0.4058, 0.6757, 0.8639], ["N", 0.9235, 0.4008, 0.6657], ["O", 0.2526, 0.2325, 0.5286], ["O", 0.1318, 0.2661, 0.3555], ["Si", 0.3321, 0.4847, 0.1612], ["O", 0.5059, 0.2527, 0.978], ["N", 0.268, 0.4381, 0.9081], ["O", 0.1305, 0.4706, 0.7467], ["Si", 0.1281, 0.2842, 0.4886], ["Mg", 0.5766, 0.5826, 0.1232], ["O", 0.9789, 0.4944, 0.3187], ["O", 0.9107, 0.3467, 0.1532], ["Mg", 0.0803, 0.7642, 0.5558], ["O", 0.3849, 0.5811, 0.4612], ["O", 0.7586, 0.1859, 0.2383], ["N", 0.8308, 0.043, 0.4179], ["O", 0.3502, 0.8698, 0.7366], ["Si", 0.46, 0.5497, 0.3518], ["Mg", 0.088, 0.8226, 0.8514], ["Mg", 0.6411, 0.8494, 0.2251], ["O", 0.736, 0.7704, 0.8944], ["Si", 0.8124, 0.8828, 0.8338], ["Mg", 0.4349, 0.5051, 0.9312], ["Mg", 0.9392, 0.1377, 0.8874], ["Mg", 0.828, 0.0414, 0.5878], ["N", 0.3654, 0.0861, 0.3637], ["O", 0.9857, 0.6621, 0.1859], ["N", 0.6055, 0.5352, 0.9386], ["Si", 0.6972, 0.5734, 0.3561], ["Mg", 0.1771, 0.9408, 0.1188], ["O", 0.7953, 0.558, 0.4553], ["N", 0.2137, 0.3948, 0.1505], ["Si", 0.5058, 0.111, 0.2921], ["N", 0.854, 0.1639, 0.7211], ["N", 0.4569, 0.4459, 0.0987], ["O", 0.1661, 0.6339, 0.3168], ["O", 0.7254, 0.5349, 0.2338], ["O", 0.6641, 0.7351, 0.1035], ["Mg", 0.6539, 0.8456, 0.6205], ["Si", 0.2464, 0.9475, 0.6819], ["O", 0.1805, 0.6789, 0.8457], ["O", 0.1112, 0.7931, 0.0281], ["O", 0.2647, 0.1614, 0.9393], ["Si", 0.7983, 0.2679, 0.131], ["O", 0.4514, 0.1501, 0.5621], ["O", 0.8076, 0.5682, 0.0216], ["Si", 0.5727, 0.0911, 0.5262], ["Si", 0.7155, 0.2093, 0.7137], ["Si", 0.0459, 0.4884, 0.6394], ["O", 0.8336, 0.162, 0.0396], ["N", 0.104, 0.429, 0.5223], ["O", 0.4132, 0.6908, 0.6296], ["O", 0.0237, 0.2122, 0.5588], ["O", 0.8847, 0.7826, 0.0407], ["N", 0.4811, 0.2266, 0.2064]]}, "run_times": ["r²SCAN and HSE06 on the channel in our DFT code, 2 runs (3 to 12 atoms): 8 to 30 s each on 16 vCPUs (AMD EPYC, Intel Xeon).", "melt, quench and vibrations of the glass with PET-MAD, 6 runs (123 atoms): 1,501 to 3,233 s each on 4 vCPUs (AMD EPYC, Intel Xeon).", "r²SCAN relaxation of the glass in our DFT code, 6 runs (123 atoms): 155 to 397 s each on 16 vCPUs (AMD EPYC).", "levels of the glass in our DFT code, once with HSE06 and twice with dielectric-dependent PBE0, 6 runs (123 atoms): 202 to 464 s each on 16 vCPUs (AMD EPYC, Intel Xeon).", "melt and quench of the film with PET-MAD, 16 runs (147 atoms): 1,793 to 3,289 s each on 4 vCPUs (AMD EPYC).", "relaxation of the sheet on the film with PET-MAD and D3, 16 runs (183 atoms): 281 to 865 s each on 4 vCPUs (AMD EPYC, Intel Xeon).", "r²SCAN+rVV10 relaxation of the stack in our DFT code, 16 runs (183 atoms): 48 to 114 s each on 16 vCPUs (AMD EPYC)."]}